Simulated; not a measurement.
{"formula": "Cs2PdF6", "space_group": "Fm-3m", "property": "infrared spectrum", "method": {"name": "r²SCAN, from the harmonic vibrations at Γ and the Born charges", "program": "dft", "known_error": "In our tests of r²SCAN on 200 measured infrared and Raman lines of 41 crystals, half of the frequencies were within 1.6% and nine in ten within 7%, soft ones worst, but no intensity was compared with a measurement."}, "notes": ["By symmetry, the optical modes are A1g + Eg + 2T2g, seen in Raman spectra alone; 3T1u, seen in infrared spectra alone; and T1g + T2u, seen in neither.", "Only a few kinds of bond are examined in naming a mode's motion, so it may also stretch others.", "The lines are at their harmonic, transverse frequencies. Stability away from Γ wasn't calculated. Intensities are areas, averaged over directions and for a mole of the formula as it's written. A relative one has the largest as 100, and is null where symmetry forbids the line. Only the main shares of the kinetic energy are given.", "The remaining notes are on the crystal's structure and ground state.", "In our tests on compounds of Rh, Ir, Pd, Pt or Au with oxygen or a halogen, the gap in r²SCAN was typically 30 to 50% narrower than HSE06's, which may itself be too wide."], "structure": {"cell": {"a": 9.012}, "sites": [["Cs", "8c", 0.25, 0.25, 0.25], ["Pd", "4a", 0, 0, 0], ["F", "24e", 0.213, 0, 0]], "relaxed_in": "r²SCAN", "starting_structure": "a measured one from the Crystallography Open Database"}, "values": {"infrared_active_lines": 3, "strongest_line_cm-1": 587, "its_intensity_km_per_mol": 802, "total_intensity_km_per_mol": 1040, "highest_polar_longitudinal_frequency_cm-1": 615, "lines": [{"frequency_cm-1": 63, "symmetry": "T2g", "relative_intensity": null, "raman_active": true, "kinetic_energy": "Cs 100%"}, {"frequency_cm-1": 79, "symmetry": "T1u", "relative_intensity": 20, "raman_active": false, "kinetic_energy": "Cs 45%, Pd 28%, F 27%"}, {"frequency_cm-1": 84, "symmetry": "T1g", "relative_intensity": null, "raman_active": false, "kinetic_energy": "F 100%", "motion": "turns PdF₆ groups"}, {"frequency_cm-1": 220, "symmetry": "T2g", "relative_intensity": null, "raman_active": true, "kinetic_energy": "F 100%", "motion": "bends PdF₆ groups"}, {"frequency_cm-1": 234, "symmetry": "T2u", "relative_intensity": null, "raman_active": false, "kinetic_energy": "F 100%", "motion": "bends PdF₆ groups"}, {"frequency_cm-1": 281, "symmetry": "T1u", "relative_intensity": 10, "raman_active": false, "kinetic_energy": "F 82%, Pd 18%", "motion": "bends PdF₆ groups"}, {"frequency_cm-1": 534, "symmetry": "Eg", "relative_intensity": null, "raman_active": true, "kinetic_energy": "F 100%", "motion": "stretches Pd–F antisymmetrically"}, {"frequency_cm-1": 552, "symmetry": "A1g", "relative_intensity": null, "raman_active": true, "kinetic_energy": "F 100%", "motion": "stretches Pd–F symmetrically"}, {"frequency_cm-1": 587, "symmetry": "T1u", "relative_intensity": 100, "raman_active": false, "kinetic_energy": "F 68%, Pd 32%", "motion": "stretches Pd–F antisymmetrically"}]}, "ground_state": {"method": "r²SCAN", "program": "dft", "energy_above_hull_meV_per_atom": 0, "magnetic_order": "none"}, "notes_on_the_results": {"notes": ["The Born charges, as means over directions and each element's atoms, are 1.31 for Cs, 2.51 for Pd and −0.85 for F. A line's dipole needn't follow from the mean Born charges, since their principal values run from −1.36 to −0.60 for F. A flat surface's strongest phonon polariton, at which the permittivity is −1, lies at 607 cm⁻¹."]}, "run_times": {"this_property": ["r²SCAN DFPT Γ-point phonons, permittivity and Born charges with their ground state (9 atoms, 5×5×5 k-mesh, further k-points of its own for the field's response): 18 s on 16 vCPUs (AMD EPYC)."]}}